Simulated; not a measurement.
{"formula": "Y3Ni2Zn", "space_group": "P4/mmm", "property": "Bader charges", "method": {"name": "r²SCAN, with Bader's analysis of the density", "program": "our DFT code", "known_error": "In our tests on over 100 crystals, our DFT code's and VASP's mean charges of an element differed by 0.01 e in the median, and by about 0.3 e at most, in perchlorates, where our DFT code's match a calculation with all the electrons."}, "notes": ["A Bader charge is not an oxidation state: in a salt it's usually smaller, and in an alloy it also counts how the atoms share the space.", "Our own script averages the atoms' charges, and gives any maximum of the density on a bond between two like atoms of a non-metal or metalloid to those atoms.", "Electrons between the atoms, as in an electride, count as an atom's unless the density has a maximum there."], "structure": {"cell": {"a": 3.432, "c": 10.305}, "sites": [["Y", "1a", 0, 0, 0], ["Y", "2g", 0, 0, 0.3196], ["Ni", "2h", 0.5, 0.5, 0.1627], ["Zn", "1d", 0.5, 0.5, 0.5]], "relaxed_in": "r²SCAN", "starting_structure": "a calculated one from the Alexandria database"}, "values": {"mean_charges_e": {"Y": 1.49, "Ni": -1.59, "Zn": -1.27}, "mean_basin_volumes_Å3": {"Y": 16.3, "Ni": 23.6, "Zn": 25.4}}, "ground_state": {"method": "r²SCAN", "program": "our DFT code", "energy_above_hull_meV_per_atom": 42, "magnetic_order": "none"}, "run_times": {"this_property": ["Our DFT code, r²SCAN single point with Bader charges (6 atoms, 726 k-points): 21 s on 4 vCPUs (AMD EPYC)."]}}